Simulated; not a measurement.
{"formula": "K3SbS3", "space_group": "P2_13", "property": "refractive index and optical absorption", "method": {"name": "r²SCAN+rVV10 by independent particles, moved to HSE06's gap, without excitons, local fields, phonons or spin–orbit coupling", "program": "dft", "known_error": "In our tests on 54 crystals with direct gaps over 1.2 eV, it missed the refractive index measured below the gap by 3% on average, while Abbe numbers were about a quarter too high, and absorption near the edge was often only half the measured."}, "notes": ["If p, d or f levels of Sb form a band edge, spin–orbit coupling mixes them, which can brighten a weak or forbidden transition, though not one that parity forbids.", "The onsets share the error of HSE06's gap. In our tests on 150 semiconductors to which it gave 1 to 4 eV, HSE06 missed the measured gap by 0.3 eV on average, and was up to about 1 eV too narrow in ionic ones.", "Coordinates of k are in the reciprocal axes of the conventional cell.", "The remaining notes are on the crystal's structure and ground state.", "The gap in r²SCAN+rVV10 is typically 20 to 30% too narrow, by our tests."], "caution": "Some of these results are doubtful; see the notes after them.", "structure": {"cell": {"a": 9.386}, "sites": [["K", "4a", 0.0611, 0.0611, 0.0611], ["K", "4a", 0.5669, 0.5669, 0.5669], ["K", "4a", 0.8226, 0.8226, 0.8226], ["Sb", "4a", 0.2805, 0.2805, 0.2805], ["S", "12b", 0.0321, 0.2537, 0.3511]], "relaxed_in": "r²SCAN+rVV10", "starting_structure": "a calculated one from the Materials Project"}, "values": {"refractive_index_at_long_wavelengths": 2.04, "electronic_permittivity": 4.15, "refractive_index_at_589_nm": 2.14, "abbe_number": 13, "onset_of_direct_absorption_at_1_per_μm_eV": 3.65, "onset_above_band_gap_eV": 0.1, "onset_of_direct_absorption_at_10_per_μm_eV": 3.66, "direct_absorption_at_589_nm_per_μm": 0, "efficiency_of_an_ideal_solar_cell_0.5_μm_thick_by_direct_absorption_percent": 0.7}, "ground_state": {"method": "r²SCAN+rVV10", "program": "dft", "energy_above_hull_meV_per_atom": 0, "magnetic_order": "none"}, "notes_on_the_results": {"notes": ["Every transition is moved up by 0.55 eV, which makes the least direct gap 3.65 eV, as in HSE06. The band gap in HSE06 is 3.55 eV, and without phonons nothing is absorbed between the two.", "The transition across r²SCAN+rVV10's least direct gap, at a point near k = (0.3, 0.3, 0.3), is weak: its Kane energy 2|p|²/m is 0.41 eV, as a mean over polarisations. That is summed over the 2 transitions within about 0.03 eV of the lowest. The first transition at that point whose mean Kane energy is 1 eV or more lies 0.57 eV higher. But absorption is strong just above that gap, so the transition across the least direct gap doesn't describe the edge.", "Up to 11 eV, the mean ε₂, smoothed by 0.1 eV, has peaks of 2.9 at 3.8 eV, 5.1 at 4.3 eV and 7.0 at 7.2 eV.", "Spin–orbit coupling, which is left out, narrows the least direct gap by 0.06 eV, and may move the onsets by as much."]}, "run_times": {"this_property": ["HSE06 single point with band energies (28 atoms, 2×2×2 k-mesh, bands at 3 k-points): 45 s on 32 vCPUs (AMD EPYC).", "r²SCAN+rVV10 single point with independent-particle optics (28 atoms, 3×3×3 k-mesh, 145 empty bands, k·p interpolation between the k-points): 3.4 min on 16 vCPUs (AMD EPYC).", "r²SCAN+rVV10 single point with independent-particle optics (28 atoms, 3×3×3 k-mesh, 1 k-point for the optics, 61 empty bands): 66 s on 4 vCPUs (AMD EPYC).", "Together these used 82 vCPU-minutes."]}}